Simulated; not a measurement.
{"fragment": "H", "formula": "H", "covered_by": "C6H6*, 3 in the cell, or 1.8 a nm²", "abbreviations": {"C6H6": "benzene, C6H6"}, "face": "Mo(321)", "about": "Part of a network of reactions for the thermal atomic layer deposition of Mo on itself. The slab was cut from the crystal at rev-vdW-DF2's lattice (a = 3.149 Å), and is 8.2 Å thick, with its lowest 45% of atoms held. It has narrow (110) terraces, between close-packed steps. In rev-vdW-DF2's tests of this slab with Cl, CO and an adatom, a finer k-mesh than the energies' moved an energy of adsorption by up to 0.02 eV (0.9%), a wider cell (where the site was the same) by 0.010 eV (0.5%), and more held layers by 0.007 eV (0.4%), where the percentages are of those energies' mean size.", "method": "Plane-wave PAW DFT in our DFT code. rev-vdW-DF2 made the structures and vibrations, from starts that learned potentials proposed, and r²SCAN+rVV10, optB88-vdW and RPBE are single points on those structures. optB88-vdW is close kin to rev-vdW-DF2, so their agreement shows little. RPBE has no dispersion, so it binds large fragments too weakly, to the slab and to each other. A star marks what is adsorbed. Energies are electronic, with no zero-point energy unless they say so. PET-MAD ran with D3 dispersion. The slab is Mo99, with its lowest 45 atoms held, in a cell of 1.67 nm² by 25 Å, with a dipole correction. Its k-mesh is 2×2 shifted for structures and 2×2 shifted for energies, which are extrapolated from a Gaussian smearing of 0.2 eV. Each energy had a search for lower electronic states. rev-vdW-DF2's also tested for a magnet, and the other methods have spin only where it found one. In a bond or a structure the slab's atoms are marked (s) and the layer's (l), and z is from the slab's highest atom under the layer alone. Atoms count as bonded within 1.22 times the sum of their covalent radii plus 0.1 Å, and hollows of different stacking aren't told apart. Wavenumbers are with the slab held still, so by the reduced mass the stretch of a bond to one of its atoms is too low, by up to about half where that atom is much the lighter. The layer is held still too, so the stretch of a heavy atom's bond to one of its light atoms can be several times too low. The layer's copies are spectators, and whatever the equation names is added to them. Every structure has that same count, which stay whole on the slab but are arranged anew, and its energy is taken against the layer alone, as its own search arranged it, which needn't be the lowest way. What is added can squeeze the spectators into the rest of a small cell, which can cost more than on a wide face at this coverage. Only a metal atom that is added, bare or in a complex, may bond to spectators, and not if one of its ligands is their like. Any other bond to one counts as another species, and so as another step. Whether such a layer would form, or last at a process's temperature, isn't tested here.", "the_layer_alone_in_rev-vdW-DF2": {"copies_by_their_bonds": {"C to 1 Mo (×2); C to 2 Mo (×4)": 3}}, "known_errors": ["Against 9 binding energies of H, O and small molecules on Ru, Rh and Ir, derived from measurements, the mean absolute error was 0.33 eV (29% of the mean size) in rev-vdW-DF2, 0.49 (43%) in r²SCAN+rVV10, 0.33 (29%) in optB88-vdW and 0.29 (25%) in RPBE. In rev-vdW-DF2, all of them were too strong. RPBE's error is mostly that of NH₃ and two alkanes, which it binds too weakly or not at all. In rev-vdW-DF2, 7 differences between them of over 0.2 eV (0.61 on average) were 25% off, and 100% had the right sign. So rev-vdW-DF2 missed our pass mark (0.2 eV and 25%, with differences under 50% off and 85% right in sign). Trends between faces are barely tested. No measured case had a halogen, a precursor or a large ligand, or was on Mo or a compound.", "That check is of clean faces. Among spectators only two values were checked, water's binding among O on Ru and CO's barrier to burning among O on Rh (with 0.44 of a layer, against the measured 0.5), and the mean absolute error was 0.18 eV (20% of the mean size) in rev-vdW-DF2, 0.33 (37%) in r²SCAN+rVV10, 0.18 (21%) in optB88-vdW and 0.27 (30%) in RPBE. These are too few for a pass.", "A lower arrangement may exist. A fragment that is no step's reactant has seldom had such a start.", "Of 161 random states and tops on covered faces, a search twice as long from another seed found one lower by over 0.1 eV for 29 (18%), by 1.12 eV at most, and only a higher one for 25. It found one for 1 of the 2 that had none.", "In 14 random cases with no spin in the narrower cells, VASP's r²SCAN+rVV10 gave the saddles' heights over their two ends within 0.008 eV of this program's on average (1.0% of their mean size), and 0.04 eV at worst."], "search": "The learned potential PET-MAD relaxed 65 starts, and then 32 changes to the lowest. Some were set aside, as it bonded to a spectator (5 starts). Another learned potential relaxed the lowest again. DFT relaxed 4 of the proposed structures.", "reaction": "0.5 H2(g) → H*", "its_energy_eV": {"covered": {"rev-vdW-DF2": -0.73, "r²SCAN+rVV10": -0.83, "optB88-vdW": -0.74, "RPBE": -0.61, "range": "0.22 eV, 30% of their mean size (0.10 eV without RPBE)", "signs": "agree"}, "clean": {"rev-vdW-DF2": -0.77, "r²SCAN+rVV10": -0.9, "optB88-vdW": -0.75, "RPBE": -0.69}}, "rise_from_the_clean_face_eV": {"rev-vdW-DF2": 0.03, "r²SCAN+rVV10": 0.07, "optB88-vdW": 0.01, "RPBE": 0.08, "range": "0.07 eV, of values near zero (0.06 eV without RPBE)", "signs": "too near zero to tell"}, "in_rev-vdW-DF2": {"bonded": "H to 2 Mo", "bonded_on_the_clean_face": "H to 2 Mo", "bonds_to_the_slab_Å": {"H1–Mo(s)": [1.91, 1.91]}, "bader_charge_e": -0.47, "work_function_eV": {"the_layer_alone": 3.59, "with_it": 3.6}, "wavenumbers_cm-1": "358 1154 1263", "to_the_nearest_spectators_Å": ["H1–H(l) 2.42", "H1–H(l) 2.96", "H1–H(l) 3.23"], "structure_Å": "H1 0.00 0.00 1.34; Mo(s) -1.11 -0.71 -0.04; Mo(s) 1.26 0.56 0.02; H(l) 1.78 1.18 2.48; H(l) -1.80 2.34 1.53; H(l) -1.12 -2.96 1.99"}, "notes": ["Some of the clean face's values are from a cell of another width."], "run_times": ["a search for a fragment's layers with the learned potential PET-MAD (207 atoms): 6,317 s on 16 vCPUs (AMD EPYC).", "anneals by molecular dynamics, and relaxations with a learned potential, and not DFT (135 atoms): 112 s on one shared H100.", "relaxations with a learned potential, and not DFT, 2 runs (135 to 136 atoms): 1 to 2 s each on one shared H100.", "rev-vdW-DF2 relaxation of a slab in our DFT code, 8 runs (135 to 136 atoms): 225 to 1,467 s each on 16 vCPUs (AMD EPYC, Intel Xeon).", "rev-vdW-DF2 single point on a slab in our DFT code, with a search for lower electronic states, 5 runs (135 to 136 atoms): 89 to 1,519 s each on 16 vCPUs (AMD EPYC, Intel Xeon).", "a search for a fragment's poses with the learned potential PET-MAD (100 atoms): 100 s on 16 vCPUs (Intel Xeon).", "a search for a fragment's poses among spectators with the learned potential PET-MAD (136 atoms): 260 s on 16 vCPUs (AMD EPYC).", "r²SCAN+rVV10 single point on a slab in our DFT code, with a search for lower electronic states, 2 runs (135 to 136 atoms): 288 to 356 s each on 16 vCPUs (AMD EPYC).", "optB88-vdW single point on a slab in our DFT code, with a search for lower electronic states, 2 runs (135 to 136 atoms): 80 to 88 s each on 16 vCPUs (AMD EPYC).", "RPBE single point on a slab in our DFT code, with a search for lower electronic states, 2 runs (135 to 136 atoms): 80 to 148 s each on 16 vCPUs (Intel Xeon).", "rev-vdW-DF2 force constants of an adsorbate by finite differences in our DFT code (136 atoms): 382 s on 16 vCPUs (Intel Xeon)."]}